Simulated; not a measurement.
{"formula": "FePd2O6", "space_group": "P-31m", "property": "magnetic ground state among collinear orders", "method": {"name": "r²SCAN+rVV10", "program": "dft", "known_error": "On insulators without a U in our tests, it told rightly whether a magnet has a net moment or is an antiferromagnet in 124 of 135, missed measured ordered moments by 0.4 μB on average, and gave an order to 9 of 22 that really have none. Its competing phases and elements may have used any of our builds. Put on one zero, their energies agreed within 0.13 meV per atom in nine of ten, but about one magnetic run in fifty ended in another state."}, "notes": ["The moments are spins alone, and a site's is that within a sphere whose radius is about 0.4 of its atom's shortest bond.", "Without a U, the gap in r²SCAN+rVV10 of a compound with moments on an open d shell can be several times too narrow."], "caution": "Some of these results are doubtful; see the notes after them.", "structure": {"cell": {"a": 5.211, "c": 4.246}, "sites": [["Fe", "1a", 0, 0, 0], ["Pd", "2c", "1/3", "2/3", 0], ["O", "6k", 0.3254, 0, 0.2256]], "relaxed_in": "r²SCAN+rVV10", "starting_structure": "a calculated one from the Alexandria database"}, "values": {"magnetic_order": "antiferromagnetic", "kind_of_order_is_decided_in_this_method": true, "net_moment_μB_per_formula_unit": 0.0, "site_moments_μB": {"Fe": [3.17, -3.17], "O": [0.17, -0.17, 0.03, -0.03]}, "list_of_orders": [{"order": "parallel spins", "energy_meV_per_magnetic_atom": 0}, {"order": "spins opposed in half of the Fe–Fe pairs at 4.15 Å and 2/3 at 5.21 Å", "energy_meV_per_magnetic_atom": 11.7}, {"order": "the ground state's order (spins opposed in all of the Fe–Fe pairs at 4.15 Å and 2/3 at 5.21 Å)", "energy_meV_per_magnetic_atom": 27}, {"order": "spins opposed in none of the Fe–Fe pairs at 4.15 Å and 2/3 at 5.21 Å", "energy_meV_per_magnetic_atom": 64}]}, "ground_state": {"method": "r²SCAN+rVV10", "program": "dft", "energy_above_hull_meV_per_atom": 122}, "notes_on_the_results": {"notes": ["By their coarse meshes of k-points, the list's energies can be several meV off.", "Spins are opposed in all of the Fe–Fe pairs at 4.25 Å and in 2/3 at 5.21 Å. The spins form alternating (101) layers, 3.1 Å apart.", "This is the lowest state found from 21 collinear starts. The list's distances and energies, per Fe, are from rougher runs with fewer k-points, on the structure to which parallel spins first relaxed. With the two compared states relaxed and with the full k-points, this state lies 3.2 meV per Fe below parallel spins. The list leaves out further states, from +75 up.", "The starting structure's symmetry leaves electrons in a partly filled degenerate level, which this order's lower symmetry splits. Parallel spins weren't found with the same distortion, so the small difference between the two may hold more than a coupling of the spins.", "In its magnetic order, a distortion strains the crystal by up to 1.8% and shifts atoms by up to 0.07 Å, which is averaged out in the structure that is given. Before that averaging, Fe has 6 O (4 at 1.89 and 2 at 2.06 Å)."]}}